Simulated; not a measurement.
{"formula": "BaCrCl4", "space_group": "C2/m", "property": "Bader charges", "method": {"name": "r²SCAN+U+rVV10 (U = 1 eV on Cr), with Bader's analysis of the density", "program": "our DFT code", "known_error": "In our tests on over 100 crystals, our DFT code's and VASP's mean charges of an element differed by 0.01 e in the median, and by about 0.3 e at most, in perchlorates, where our DFT code's match a calculation with all the electrons."}, "notes": ["A Bader charge is not an oxidation state: in a salt it's usually smaller, and in an alloy it also counts how the atoms share the space.", "Our own script averages the atoms' charges, and gives any maximum of the density on a bond between two like atoms of a non-metal or metalloid to those atoms.", "The remaining notes are on the crystal's structure and ground state.", "In our tests on five chlorides and bromides, the gap in r²SCAN with a U was up to 1.5 eV too narrow.", "r²SCAN+U+rVV10 can choose the wrong magnetic order, or give one to a crystal that really has none."], "values": {"mean_charges_e": {"Ba": 1.63, "Cr": 1.36, "Cl": -0.75}, "mean_basin_volumes_Å3": {"Ba": 26.3, "Cr": 15.2, "Cl": 31.5}}, "structure": {"cell": {"a": 7.501, "b": 7.003, "c": 6.826, "beta": 106.29}, "sites": [["Ba", "2a", 0, 0, 0], ["Cr", "2d", 0, 0.5, 0.5], ["Cl", "8j", 0.1691, 0.2615, 0.7237]], "relaxed_in": "r²SCAN+U+rVV10 (U = 1 eV on Cr)", "starting_structure": "a calculated one from the Alexandria database"}, "ground_state": {"method": "r²SCAN+U+rVV10", "program": "our DFT code", "energy_above_hull_meV_per_atom": 57, "magnetic_order": "antiferromagnetic"}, "notes_on_the_results": {"notes": ["The basins leave out 3% of the cell, where the density is under 0.001 electrons per bohr³."]}, "run_times": {"this_property": ["Our DFT code, r²SCAN+U+rVV10 single point with Bader charges (12 atoms, 120 k-points, spin-polarised): 31 s on 16 vCPUs (Intel Xeon)."]}}